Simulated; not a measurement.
{"formula": "BiPO4", "space_group": "P2_1/m", "property": "electric field gradients and quadrupole couplings", "method": {"name": "r²SCAN", "program": "dft", "known_error": "In our tests on 74 crystals, 83 quadrupole couplings of various elements lay typically 10% from the measured ones, and within 25% four times in five, though small ones can be far off."}, "notes": ["The gradients are for atoms at rest. Vzz is the tensor's principal value of largest size. A coupling is the size of eQVzz/h, for the isotope's tabulated quadrupole moment Q (Stone, IAEA, INDC(NDS)-0833, 2021, and for Bi arXiv:2503.19488). A site's number counts its element's sites in the structure's order. The gradients are calculated with harder PAW data than usual, which can change the gradients at elements other than Bi by about a tenth.", "Spin–orbit coupling is left out, which can move the gradients at and beside Bi. In our tests it moved some heavy elements' by next to nothing, and Bi's in Bi₂Se₃ by over half.", "The remaining notes are on the crystal's structure and ground state.", "With spin–orbit coupling a gap in r²SCAN is usually too narrow, so it needn't be nearer the real one than the gap without."], "values": {"sites": {"Bi": {"Vzz_1e21_V_per_m2": -25.3, "asymmetry": 0.19, "Vzz_axis": "at 17° to its shortest bond (to O)", "isotope": "209Bi", "quadrupole_coupling_size_MHz": 258, "highest_NQR_line_MHz": 42.9}, "P": {"Vzz_1e21_V_per_m2": -1.56, "asymmetry": 0.12}, "O1": {"Vzz_1e21_V_per_m2": 7.75, "asymmetry": 0.71, "isotope": "17O", "quadrupole_coupling_size_MHz": 4.79, "highest_NQR_line_MHz": 1.33}, "O2": {"Vzz_1e21_V_per_m2": 9.56, "asymmetry": 0.59, "isotope": "17O", "quadrupole_coupling_size_MHz": 5.92, "highest_NQR_line_MHz": 1.68}, "O3": {"Vzz_1e21_V_per_m2": 8.71, "asymmetry": 0.5, "isotope": "17O", "quadrupole_coupling_size_MHz": 5.39, "highest_NQR_line_MHz": 1.55}}}, "structure": {"cell": {"a": 4.729, "b": 7.105, "c": 4.883, "beta": 96.71}, "sites": [["Bi", "2e", 0.1627, 0.25, 0.1398], ["P", "2e", 0.6934, 0.25, 0.6258], ["O", "2e", 0.3676, 0.25, 0.6049], ["O", "2e", 0.764, 0.25, 0.3239], ["O", "4f", 0.174, 0.5801, 0.2095]], "relaxed_in": "r²SCAN", "starting_structure": "a measured one from the Crystallography Open Database"}, "ground_state": {"method": "r²SCAN", "program": "dft", "energy_above_hull_meV_per_atom": 0, "magnetic_order": "none"}, "notes_on_the_results": {"notes": ["By Löwdin's projections, Bi's p orbital along the axis of Vzz holds 0.51 electrons, and the two across it 0.45 each on average. These counts move charge from anions to cations, so they compare only between sites with like neighbours, and to about 0.03 electron. So small an imbalance says little about the gradient.", "The remaining notes are on the crystal's structure and ground state.", "Without spin–orbit coupling, a wide gap in r²SCAN of an oxide of Bi is typically within about 10% of the measured edge of absorption."]}, "run_times": {"this_property": ["r²SCAN single point with electric field gradients (12 atoms, 240 k-points, 800 eV cutoff): 15 s on 4 vCPUs (AMD EPYC).", "r²SCAN single point (12 atoms, 240 k-points): 9 s on 4 vCPUs (AMD EPYC).", "Together these used 96 vCPU-seconds."]}}